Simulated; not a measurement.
{"material": "amorphous SiO₂/largely crystalline HfO₂ with an oxide layer of 75% Sc and 25% Sm", "family": "dipole layers between amorphous silica and largely crystalline hafnia", "design": {"dopant": "Sm", "codopant": "Sc", "share": 75}, "added_cations_1e14_per_cm2": {"Sc": 5.44, "Sm": 1.81}, "method": "Learned potentials made this structure. NEP89 quenched the two films, and PET-MAD relaxed them, and then, with every mass set to 25 u, melted the middle of the stack at 5000 K, held it at 3200 K for 4.5 ps, cooled it to 1400 K in 9 ps and then to 100 K, and relaxed it. r²SCAN in our DFT code at 500 eV (PAW, Γ point, dipole correction) then relaxed it for up to 12 steps, towards 0.12 eV/Å. Atoms tagged 0 stayed where the potentials put them, and those tagged 2 moved as one body. The undoped stacks' and crystalline oxides' values were calculated beforehand in our DFT code, with the same PAW files. A threshold shift is the vacuum step of a blank, which is the same stack with a layer of HfO₂, less this stack's. The learned potential is poor for open 4f shells, so it melted Y in place of Sm, and only the DFT relaxation tells the two apart. There Sm is trivalent, with its 4f electrons held in the core, so their levels are left out of the gap.", "check_against_measurements": "This method missed its check: for six elements, differences between mean shifts were 0.32 V off, where 0.25 was allowed and predicting no change gives 0.44. That supports a large change's direction, and not its size. The other quantities are unchecked. Measured with Sc alone, in other stacks: −0.05 V for a whole film of its oxide, with fixed charge taken out (Adachi et al., ECS Transactions 11(4), 157, 2007). No measured shift was compared for Sm.", "limits": "There is no silicon channel, gate metal or fixed charge, and the layer was put at the interface by hand. The potentials have no explicit long-range electrostatics. PET-MAD's energies favour large dipoles more than r²SCAN's do, so it probably exaggerates differences between layers. The slab's free faces can set its gap. The melt's height is fixed by an assumed volume for each oxide, which the added thickness mostly repeats.", "note": "This is one small glass. Its step scatters from glass to glass by 0.6 to 1.2 V, depending on the layer, so only the mean of many is a prediction. A state's shares are as our DFT code divides it among the atoms, and another division would give other shares.", "caution": "Some of these results are doubtful; see the notes after them.", "zero_of_the_shifts": "The blank only adds HfO₂ to HfO₂, which should shift nothing, yet its vacuum step lies 0.26 ± 0.05 V from that of the stack with no layer, for an unknown cause. So the zero of these shifts is unsure by about that much, and those from the blank were mostly more negative than the measured ones. This layer's mean shift is negative from the blank and positive from the stack with no layer, so the calculation doesn't show which way it moves a threshold.", "threshold_shift_of_all_cells_V": {"mean": -0.193, "standard_error": 0.064, "cells": 128, "mean_from_the_stack_with_no_layer": 0.072}, "r2SCAN": {"vacuum_step_hafnia_less_silica_eV": -1.535, "slab_gap_eV": 4.164, "highest_filled_state_shares": {"O": 0.94, "Si": 0.01, "Hf": 0.01, "Sc": 0.03, "Sm": 0.01}, "lowest_empty_state_shares": {"O": 0.4, "Si": 0.0, "Hf": 0.59, "Sc": 0.01, "Sm": 0.0}, "threshold_shift_V": -0.05, "largest_force_left_eV_per_angstrom": 0.055, "dopants": {"Sc": {"effective_coordination_number": 4.44, "oxygen_bond_angstrom": 2.042, "share_of_its_oxygens_on_Si": 0.38, "share_of_its_oxygens_on_Hf": 0.52}, "Sm": {"effective_coordination_number": 4.28, "oxygen_bond_angstrom": 2.289, "share_of_its_oxygens_on_Si": 0.29, "share_of_its_oxygens_on_Hf": 0.43}}, "Si_O_Si_bridges": 43, "oxygens_on_one_Si": 10, "O_O_bonds": 0}, "structure_from_the_learned_potentials": {"cell_angstrom": [10.5, 10.5, 29.0], "elements": "O O Si O O O O Si O O O Si O O O Si O Si Si O O O O O O O Si O Si Si O O O Si O O Si O Si O Si O O O O Si O O Si O Si O O O O Si O O Si O O Si Si O O Si Si O Si Si O O O Hf O Hf O Hf Hf Hf Hf Hf O O O O O Hf O O O O O O O Hf O Hf O Hf O Hf O O Hf O Hf O Hf O O O Hf O O O O Hf O O O O O Hf O Hf Hf O O O Hf O Hf O O O O Hf O Hf O O O O O O Sc O O Sc O Sc O Sm O O O O Sm O Sc O Sc Sc", "tags": "01110110011110011111010011011001010100000110011000001100011110110000110111122212122222121112121122212221112212111122212212121121121111112222212111111111111111111111", "positions_angstrom": [[8.967, 6.445, 8.32], [8.289, 9.632, 15.121], [3.034, 3.654, 11.745], [4.849, 6.744, 9.923], [9.405, 0.626, 8.206], [7.734, 5.429, 12.366], [9.254, 4.899, 10.404], [9.169, 3.607, 6.452], [5.308, 5.463, 5.493], [3.971, 2.47, 11.151], [7.858, 8.058, 12.976], [7.29, 6.944, 11.935], [3.445, 7.91, 11.838], [7.286, 8.563, 8.084], [1.901, 3.538, 7.733], [0.631, 10.012, 12.195], [8.42, 0.493, 10.666], [2.059, 4.367, 9.12], [9.584, 10.444, 9.697], [2.879, 9.488, 9.85], [4.008, 9.13, 7.573], [3.68, 4.626, 9.159], [6.119, 5.39, 7.925], [0.86, 5.498, 8.994], [2.266, 10.212, 12.332], [6.642, 7.661, 15.373], [3.455, 10.267, 8.569], [8.637, 2.938, 11.925], [3.351, 9.48, 11.401], [6.698, 5.622, 6.374], [3.082, 10.198, 5.411], [0.384, 0.076, 10.655], [2.336, 0.606, 7.745], [8.025, 8.137, 14.588], [7.866, 4.524, 6.026], [10.41, 0.406, 13.319], [9.377, 0.523, 6.58], [7.292, 7.122, 6.018], [1.704, 3.716, 6.131], [3.676, 7.601, 5.278], [1.979, 0.696, 6.15], [0.328, 8.429, 12.455], [5.717, 6.881, 12.317], [3.804, 6.419, 7.457], [4.608, 0.813, 9.091], [5.287, 7.24, 16.133], [6.396, 1.914, 10.841], [8.884, 2.026, 6.127], [8.414, 7.812, 8.995], [9.402, 3.874, 8.037], [4.685, 5.792, 8.648], [0.396, 0.261, 6.002], [1.834, 3.75, 10.616], [10.251, 5.021, 12.843], [2.661, 4.949, 5.568], [9.754, 5.168, 8.942], [0.123, 4.007, 5.769], [7.399, 1.047, 13.14], [7.759, 1.583, 11.68], [3.744, 5.175, 11.858], [7.69, 7.368, 10.427], [7.172, 8.71, 6.45], [9.033, 4.503, 11.939], [2.69, 3.272, 13.262], [8.358, 9.813, 6.081], [4.127, 9.036, 5.956], [3.829, 6.07, 5.875], [2.122, 2.226, 5.574], [4.372, 6.626, 11.479], [4.935, 1.286, 10.64], [5.762, 9.239, 5.784], [9.565, 8.85, 9.354], [7.813, 1.745, 16.367], [7.246, 3.036, 17.725], [3.88, 1.7, 19.868], [3.886, 9.419, 22.188], [0.384, 5.538, 23.668], [2.133, 1.583, 23.291], [3.903, 8.444, 18.424], [7.381, 4.175, 22.198], [5.657, 5.666, 19.585], [2.134, 6.835, 23.296], [9.124, 5.586, 21.716], [7.386, 7.983, 23.722], [9.122, 0.335, 21.704], [0.384, 7.981, 23.718], [3.865, 9.715, 20.025], [0.383, 4.172, 22.193], [9.062, 9.521, 18.229], [4.51, 5.976, 15.553], [7.537, 1.667, 19.355], [5.636, 8.305, 21.907], [0.284, 8.828, 16.319], [2.132, 5.584, 21.712], [2.158, 4.437, 18.119], [0.357, 8.446, 18.272], [7.381, 2.73, 23.72], [7.383, 9.421, 22.188], [9.13, 3.059, 21.904], [9.132, 5.526, 19.581], [9.133, 8.305, 21.904], [0.382, 9.42, 22.189], [7.378, 0.288, 23.662], [0.377, 4.466, 20.076], [7.394, 8.336, 18.506], [9.136, 4.02, 18.037], [9.129, 1.584, 23.29], [5.632, 3.058, 21.906], [2.126, 0.602, 19.516], [5.635, 5.587, 21.714], [5.464, 1.86, 17.905], [7.368, 4.433, 20.018], [0.571, 3.064, 17.575], [1.978, 10.356, 15.059], [3.885, 0.285, 23.661], [2.135, 3.056, 21.901], [0.384, 2.728, 23.713], [9.123, 0.477, 19.654], [5.631, 0.336, 21.702], [3.884, 7.98, 23.718], [5.706, 9.549, 18.226], [2.134, 8.306, 21.904], [8.912, 6.825, 17.848], [5.635, 6.834, 23.3], [2.322, 1.864, 17.905], [3.891, 3.13, 18.342], [5.631, 1.581, 23.291], [7.364, 9.682, 20.102], [0.337, 6.923, 19.622], [0.375, 0.288, 23.661], [5.655, 0.614, 19.542], [0.148, 1.66, 19.13], [2.056, 5.786, 19.604], [9.148, 6.979, 14.895], [1.832, 6.836, 14.771], [0.429, 9.722, 20.023], [7.38, 5.538, 23.678], [9.132, 6.836, 23.3], [3.88, 2.728, 23.72], [3.884, 4.172, 22.195], [2.13, 0.333, 21.708], [3.9, 4.414, 20.042], [3.883, 5.538, 23.67], [7.317, 6.948, 19.869], [5.098, 1.843, 14.81], [2.196, 7.074, 17.689], [2.346, 5.443, 16.185], [7.304, 4.41, 16.027], [2.175, 9.569, 18.119], [10.379, 0.139, 15.248], [0.469, 1.943, 15.986], [0.267, 6.797, 13.536], [5.573, 4.364, 18.041], [2.794, 1.84, 14.874], [5.729, 7.064, 17.752], [4.702, 10.398, 11.515], [0.425, 4.748, 16.238], [3.489, 3.619, 16.141], [5.378, 4.008, 15.016], [3.906, 6.913, 19.703], [6.857, 0.786, 14.944], [4.199, 8.454, 16.286], [9.035, 5.442, 16.282], [2.178, 8.584, 15.733]]}, "structure_after_r2SCAN": {"cell_angstrom": [10.5, 10.5, 29.0], "elements": "O O Si O O O O Si O O O Si O O O Si O Si Si O O O O O O O Si O Si Si O O O Si O O Si O Si O Si O O O O Si O O Si O Si O O O O Si O O Si O O Si Si O O Si Si O Si Si O O O Hf O Hf O Hf Hf Hf Hf Hf O O O O O Hf O O O O O O O Hf O Hf O Hf O Hf O O Hf O Hf O Hf O O O Hf O O O O Hf O O O O O Hf O Hf Hf O O O Hf O Hf O O O O Hf O Hf O O O O O O Sc O O Sc O Sc O Sm O O O O Sm O Sc O Sc Sc", "tags": "01110110011110011111010011011001010100000110011000001100011110110000110111122212122222121112121122212221112212111122212212121121121111112222212111111111111111111111", "positions_angstrom": [[8.967, 6.445, 8.32], [8.316, 9.514, 15.037], [3.059, 3.696, 11.686], [4.83, 6.785, 9.896], [9.405, 0.626, 8.206], [7.757, 5.365, 12.348], [9.265, 4.884, 10.401], [9.169, 3.607, 6.452], [5.308, 5.463, 5.493], [4.053, 2.551, 11.108], [7.878, 8.025, 12.866], [7.303, 6.872, 11.886], [3.523, 7.98, 11.876], [7.286, 8.563, 8.084], [1.901, 3.538, 7.733], [0.651, 10.015, 12.124], [8.43, 0.423, 10.66], [2.055, 4.368, 9.108], [9.6, 10.427, 9.673], [2.9, 9.483, 9.855], [4.008, 9.13, 7.573], [3.676, 4.632, 9.158], [6.119, 5.39, 7.925], [0.86, 5.498, 8.994], [2.28, 10.285, 12.293], [6.732, 7.501, 15.245], [3.455, 10.267, 8.569], [8.668, 2.879, 11.894], [3.382, 9.532, 11.398], [6.698, 5.622, 6.374], [3.082, 10.198, 5.411], [0.42, 0.09, 10.587], [2.336, 0.606, 7.745], [8.089, 8.033, 14.47], [7.866, 4.524, 6.026], [10.372, 0.376, 13.224], [9.377, 0.523, 6.58], [7.292, 7.122, 6.018], [1.704, 3.716, 6.131], [3.676, 7.601, 5.278], [1.979, 0.696, 6.15], [0.395, 8.423, 12.35], [5.738, 6.778, 12.289], [3.804, 6.419, 7.457], [4.608, 0.813, 9.091], [5.323, 7.128, 15.925], [6.444, 1.917, 10.79], [8.884, 2.026, 6.127], [8.414, 7.812, 8.995], [9.402, 3.874, 8.037], [4.685, 5.792, 8.648], [0.396, 0.261, 6.002], [1.834, 3.717, 10.591], [10.283, 4.921, 12.822], [2.661, 4.949, 5.568], [9.754, 5.168, 8.942], [0.123, 4.007, 5.769], [7.385, 1.001, 13.092], [7.783, 1.532, 11.649], [3.687, 5.244, 11.79], [7.663, 7.314, 10.383], [7.172, 8.71, 6.45], [9.059, 4.438, 11.92], [2.805, 3.339, 13.22], [8.358, 9.813, 6.081], [4.127, 9.036, 5.956], [3.829, 6.07, 5.875], [2.122, 2.226, 5.574], [4.375, 6.669, 11.453], [4.969, 1.319, 10.612], [5.762, 9.239, 5.784], [9.577, 8.83, 9.356], [7.895, 1.578, 16.23], [7.286, 2.941, 17.493], [3.92, 1.595, 19.611], [3.937, 9.329, 21.923], [0.435, 5.447, 23.403], [2.184, 1.492, 23.026], [3.961, 8.336, 18.19], [7.432, 4.085, 21.933], [5.707, 5.571, 19.332], [2.185, 6.744, 23.031], [9.175, 5.495, 21.451], [7.437, 7.892, 23.458], [9.173, 0.244, 21.44], [0.435, 7.89, 23.454], [3.928, 9.618, 19.765], [0.434, 4.081, 21.928], [9.12, 9.418, 17.974], [4.547, 5.875, 15.338], [7.59, 1.567, 19.129], [5.688, 8.214, 21.642], [0.306, 8.637, 16.108], [2.184, 5.494, 21.448], [2.218, 4.329, 17.888], [0.401, 8.324, 18.046], [7.432, 2.64, 23.455], [7.434, 9.33, 21.923], [9.181, 2.968, 21.639], [9.18, 5.425, 19.317], [9.184, 8.214, 21.639], [0.434, 9.33, 21.924], [7.429, 0.198, 23.397], [0.426, 4.351, 19.802], [7.452, 8.231, 18.238], [9.17, 3.917, 17.792], [9.18, 1.494, 23.025], [5.683, 2.968, 21.642], [2.178, 0.5, 19.243], [5.686, 5.496, 21.449], [5.521, 1.753, 17.667], [7.419, 4.335, 19.766], [0.608, 2.982, 17.398], [1.908, 10.206, 14.923], [3.936, 0.195, 23.396], [2.186, 2.965, 21.636], [0.435, 2.638, 23.448], [9.171, 0.375, 19.394], [5.682, 0.245, 21.438], [3.935, 7.889, 23.453], [5.772, 9.453, 17.959], [2.185, 8.215, 21.639], [8.961, 6.696, 17.602], [5.686, 6.744, 23.036], [2.383, 1.753, 17.625], [3.954, 3.035, 18.082], [5.682, 1.49, 23.026], [7.426, 9.574, 19.838], [0.396, 6.805, 19.377], [0.426, 0.197, 23.396], [5.708, 0.511, 19.283], [0.229, 1.55, 18.937], [2.128, 5.689, 19.346], [9.226, 6.889, 14.708], [1.902, 6.719, 14.558], [0.478, 9.613, 19.773], [7.431, 5.448, 23.413], [9.183, 6.745, 23.035], [3.931, 2.637, 23.455], [3.935, 4.081, 21.93], [2.182, 0.242, 21.443], [3.95, 4.32, 19.789], [3.934, 5.447, 23.405], [7.367, 6.856, 19.61], [5.121, 1.675, 14.708], [2.281, 6.964, 17.46], [2.419, 5.303, 15.943], [7.36, 4.25, 15.762], [2.226, 9.454, 17.86], [10.351, 0.015, 15.144], [0.424, 1.822, 15.867], [0.346, 6.742, 13.367], [5.633, 4.272, 17.807], [2.794, 1.701, 14.743], [5.729, 6.955, 17.546], [4.721, 10.458, 11.519], [0.488, 4.626, 16.025], [3.582, 3.542, 15.957], [5.43, 3.901, 14.599], [3.955, 6.827, 19.49], [6.846, 0.64, 14.884], [4.271, 8.371, 16.037], [9.094, 5.284, 16.019], [2.221, 8.45, 15.548]]}, "notes_on_the_results": {"known_limit": "Where our DFT code holds a lanthanide's 4f shell in the core, it uses pslibrary's PAW files with an added f projector. That projector was set by agreement with VASP, so a repeat in VASP isn't wholly independent. "}, "run_times": ["melt and quench of 2 cells with the learned potential PET-MAD, 64 runs (164 atoms): 2,531 to 5,647 s each on 4 vCPUs (AMD EPYC, Intel Xeon).", "r²SCAN relaxation in our DFT code, 128 runs (164 atoms): 131 to 772 s each on 16 vCPUs (AMD EPYC, Intel Xeon).", "HSE06 single point in our DFT code, 4 runs (164 atoms): 539 to 1,003 s each on 16 vCPUs (AMD EPYC, Intel Xeon)."]}